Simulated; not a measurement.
{"formula": "Ce5Cr2S12", "space_group": "C2/m", "property": "relaxed structure and formation energy", "method": {"name": "r²SCAN", "program": "dft", "known_error": "On magnetic metals in our tests, it missed measured formation enthalpies by 0.08 eV per atom and volumes by 2% on average. Its competing phases and elements may have used any of our builds. Put on one zero, their energies agreed within 0.13 meV per atom in nine of ten, but about one magnetic run in fifty ended in another state."}, "notes": ["A learned potential took the relaxation's first steps, and DFT finished it. No distortion of lower symmetry was looked for, except any that an order of spins or orbitals brings, so the crystal may be unstable against one.", "The hull is built from a list of measured and predicted phases of these elements, in the same method. Most of those were relaxed by a learned potential and then loosely by DFT, which in a few left the potential's cell as it was.", "In our tests the cohesive energies of 22 transition metals missed by 0.4 eV per atom on average, and a compound carries its elements' errors in proportion.", "A label such as Ce1 counts that element's sites, in the structure's order.", "The formation energy is relative to fcc Ce, antiferromagnetic bcc Cr and orthorhombic S₈.", "Our list of phases has no other structure of this formula, so none was compared.", "r²SCAN leaves the 4f electron of trivalent Ce at the Fermi level, which can make an insulator a metal. A partly filled 4f shell has several states in r²SCAN, and a calculation can end in one that is up to 0.1 eV per atom above the lowest.", "Without a U, r²SCAN can turn an insulating sulfide or selenide with moments into a metal, as r²SCAN did GaV₄S₈ in our tests, though most such metals had no gap in HSE06 either.", "r²SCAN can give a metal moments that are too large, or that the real one lacks, and can choose the wrong order.", "The moment on Ce is the spin alone, without the orbital moment, which opposes the spin and is usually larger."], "caution": "Some of these results are doubtful; see the notes after them.", "structure": {"cell": {"a": 15.275, "b": 7.047, "c": 8.609, "beta": 106.63}, "sites": [["Ce", "2a", 0, 0, 0], ["Ce", "4i", 0.3049, 0, 0.1532], ["Ce", "4i", 0.3137, 0, 0.6554], ["Cr", "4h", 0, 0.2482, 0.5], ["S", "4i", 0.0009, 0, 0.3125], ["S", "4i", 0.4977, 0, 0.3044], ["S", "8j", 0.15, 0.2486, 0.0722], ["S", "8j", 0.1641, 0.2508, 0.5842]], "relaxed_in": "r²SCAN", "before_relaxation": {"source": "a calculated one from the Alexandria database", "space_group": "C2/m", "cell": {"a": 15.267, "b": 6.998, "c": 8.622, "beta": 106.66}, "sites": [["Ce", "2a", 0, 0, 0], ["Ce", "4i", 0.305, 0, 0.1538], ["Ce", "4i", 0.3141, 0, 0.6553], ["Cr", "4h", 0, 0.2483, 0.5], ["S", "4i", 0.0008, 0, 0.3147], ["S", "4i", 0.4973, 0, 0.3033], ["S", "8j", 0.1515, 0.2496, 0.0728], ["S", "8j", 0.1639, 0.2496, 0.5839]]}}, "values": {"formation_energy_eV_per_atom": -1.875, "energy_above_hull_meV_per_atom": 27, "cohesive_energy_eV_per_atom": 5.15, "band_gap_eV": 0.0, "states_at_fermi_level_per_eV_per_atom": 1.04, "unenhanced_sommerfeld_coefficient_mJ_per_K2_per_mol_of_atoms": 2.45, "density_g_per_cm3": 4.45, "volume_Å3_per_atom": 23.37, "magnetic_order": "ferromagnetic", "kind_of_order_is_decided_in_this_method": true, "net_moment_μB_per_formula_unit": 8.0, "dimensions_of_bonding": 3, "is_polar": false, "nearest_neighbours_Å": {"Cr–S": 2.38, "Ce–S": 2.69}, "neighbours": {"Ce1": "6 S (2 at 2.69 and 4 at 2.81 Å) [CeS₆ octahedron, angles 77 to 103°]", "Ce2 and Ce3": "7 S at 2.79 to 2.87 Å", "Cr": "6 S (2 at 2.38, 2 at 2.40 and 2 at 2.44 Å) [CrS₆ octahedron, angles 86 to 94°]", "S1": "2 Cr at 2.38 Å (94° apart) and 1 Ce at 2.69 Å", "S2": "2 Cr at 2.44 Å (93° apart) and 2 Ce at 2.80 and 2.86 Å", "S3": "4 Ce at 2.81 to 2.87 Å", "S4": "1 Cr at 2.40 Å and 3 Ce (1 at 2.79, 1 at 2.80 and 1 at 2.81 Å)"}, "shortest_distances_of_other_pairs_Å": {"Cr–Cr": 3.5, "Ce–Cr": 3.9}, "lowest_mixture_of_other_formulas": [{"formula": "Ce3S5", "space_group": "Pnma", "share_of_atoms": 0.632, "formation_energy_eV_per_atom": -2.314, "structure_is_by_analogy": true}, {"formula": "Cr2S3", "space_group": "R-3", "share_of_atoms": 0.263, "formation_energy_eV_per_atom": -1.044, "structure_is_from": "the Materials Project"}, {"formula": "CeS3", "space_group": "P2_1/m", "share_of_atoms": 0.105, "formation_energy_eV_per_atom": -1.567, "structure_is_by_analogy": true}], "energy_above_that_mixture_meV_per_atom": 27}, "notes_on_the_results": {"notes": ["The states at the Fermi level are averaged over about 0.1 eV. Its bands overlap so little that this average may be what gives it most of them, so they and the Sommerfeld coefficient are only rough.", "Through its 6 S, Ce1 shares edges with 2 Ce, and corners with 8 Ce (Ce–S–Ce 121 to 125°) and 4 Cr. Through its 7 S, Ce2 shares edges with 7 Ce and 2 Cr, and corners with 3 Ce. Through its 7 S, Ce3 shares edges with 6 Ce and 2 Cr, and corners with 3 Ce and 2 Cr. Through its 6 S, Cr shares edges with 4 Ce and 2 Cr, and corners with 4 Ce.", "The relaxed crystal is itself among the listed phases, one from Alexandria.", "Any gap is under 0.05 eV, as the valence and conduction bands touch or nearly do."]}, "run_times": {"relaxation_and_ground_state": ["The learned potential PET-OMat, first guess at the structure, which DFT may not use (19 atoms): 11 s on 4 vCPUs (AMD EPYC).", "r²SCAN single point (19 atoms, 30 k-points, spin-polarised): 48 s on 4 vCPUs (Intel Xeon).", "r²SCAN single point, 40 runs: from 12 s (19 atoms, 100 k-points, spin-polarised, light settings) to 4.4 min (38 atoms, 120 k-points, spin-polarised) on 16 vCPUs, summing to 49 min.", "r²SCAN relaxation, 5 runs (spin-polarised): from 73 s (19 atoms, 96 k-points, 5 steps) to 4.4 min (38 atoms, 60 k-points, 5 steps) on 16 vCPUs, summing to 14 min.", "r²SCAN single point, 5 runs (spin-polarised, light settings): from 89 s to 2.6 min (both of those: 19 atoms, 75 k-points) on 16 vCPUs, summing to 9.6 min.", "r²SCAN single point (38 atoms, 120 k-points, spin-polarised): 63 min on 32 vCPUs (Intel Xeon).", "r²SCAN single point, with its SCF unconverged (38 atoms, 120 k-points, spin-polarised): 30 min on 16 vCPUs (Intel Xeon).", "r²SCAN relaxation (38 atoms, 120 k-points, spin-polarised, 5 steps): 47 min on 16 vCPUs (Intel Xeon).", "r²SCAN single point with band energies, 2 runs (19 atoms, 240 k-points, spin-polarised): 89 s (bands at 43 k-points) and 3.3 min (bands at 172 k-points) on 16 vCPUs (Intel Xeon).", "Together these used 75 vCPU-hours."]}}